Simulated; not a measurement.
{"formula": "Y2Se5", "space_group": "Cmcm", "property": "Bader charges", "method": {"name": "r²SCAN+rVV10, with Bader's analysis of the density", "program": "our DFT code", "known_error": "In our tests on over 100 crystals, our DFT code's and VASP's mean charges of an element differed by 0.01 e in the median, and by about 0.3 e at most, in perchlorates, where our DFT code's match a calculation with all the electrons."}, "notes": ["Sites are numbered by element in the order of the structure's list, and are given only where an element's atoms differ by 0.05 e or more.", "A Bader charge is not an oxidation state: in a salt it's usually smaller, and in an alloy it also counts how the atoms share the space.", "Our own script averages the atoms' charges, and gives any maximum of the density on a bond between two like atoms of a non-metal or metalloid to those atoms.", "Electrons between the atoms, as in an electride, count as an atom's unless the density has a maximum there."], "structure": {"cell": {"a": 3.945, "b": 40.982, "c": 3.97}, "sites": [["Y", "4c", 0, 0.0996, 0.25], ["Y", "4c", 0, 0.3071, 0.25], ["Se", "4c", 0, 0.1738, 0.25], ["Se", "4c", 0, 0.3791, 0.25], ["Se", "4c", 0, 0.5429, 0.25], ["Se", "4c", 0, 0.75, 0.25], ["Se", "4c", 0, 0.9569, 0.25]], "relaxed_in": "r²SCAN+rVV10", "starting_structure": "a calculated one from the Alexandria database"}, "values": {"mean_charges_e": {"Y": 1.92, "Se": -0.77}, "charges_of_unlike_sites_e": {"Se1": -1.28, "Se2": -1.29, "Se3": -0.34, "Se4": -0.6, "Se5": -0.34}, "mean_basin_volumes_Å3": {"Y": 14.5, "Se": 26.3}}, "ground_state": {"method": "r²SCAN+rVV10", "program": "our DFT code", "energy_above_hull_meV_per_atom": 17, "magnetic_order": "none"}, "run_times": {"this_property": ["Our DFT code, r²SCAN+rVV10 single point with Bader charges (14 atoms, 280 k-points): 53 s on 16 vCPUs (AMD EPYC)."]}}